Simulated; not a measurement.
{"formula": "CsGaSe3", "space_group": "P2_1/c", "property": "refractive index and optical absorption", "method": {"name": "r²SCAN+rVV10 by independent particles, moved to HSE06's gap, without excitons, local fields, phonons or spin–orbit coupling", "program": "dft", "known_error": "In our tests on 54 crystals with direct gaps over 1.2 eV, it missed the refractive index measured below the gap by 3% on average, while Abbe numbers were about a quarter too high, and absorption near the edge was often only half the measured."}, "notes": ["Local fields, which are strong in a molecule or a molecular ion, would lower the index most along its bonds, and can halve the birefringence.", "The onsets share the error of HSE06's gap. In our tests on 150 semiconductors to which it gave 1 to 4 eV, HSE06 missed the measured gap by 0.3 eV on average, and was up to about 1 eV too narrow in ionic ones.", "Coordinates of k are in the reciprocal axes of the conventional cell.", "The remaining notes are on the crystal's structure and ground state.", "The gap in r²SCAN+rVV10 is typically 20 to 30% too narrow, by our tests."], "structure": {"cell": {"a": 7.633, "b": 12.934, "c": 6.677, "beta": 105.87}, "sites": [["Cs", "4e", 0.2432, 0.0803, 0.2081], ["Ga", "4e", 0.321, 0.7268, 0.3588], ["Se", "4e", 0.0508, 0.6757, 0.8632], ["Se", "4e", 0.2112, 0.5747, 0.153], ["Se", "4e", 0.5025, 0.6702, 0.6908]], "relaxed_in": "r²SCAN+rVV10", "starting_structure": "a measured one from the Crystallography Open Database"}, "values": {"refractive_index_at_long_wavelengths": 2.22, "electronic_permittivity": 4.95, "refractive_index_at_589_nm": 2.35, "refractive_index_at_589_nm_by_polarisation": {"at 13° from a": 2.23, "along b": 2.33, "at 29° from c": 2.48}, "birefringence_at_long_wavelengths": 0.214, "birefringence_at_589_nm": 0.254, "abbe_number": 12, "onset_of_direct_absorption_at_1_per_μm_eV": 3.01, "onset_above_band_gap_eV": 0.28, "onset_of_direct_absorption_at_10_per_μm_eV": 3.34, "direct_absorption_at_589_nm_per_μm": 0, "efficiency_of_an_ideal_solar_cell_0.5_μm_thick_by_direct_absorption_percent": 4.4}, "measured": ["The measured optical gap is 2.17 eV, at an unstated temperature, by diffuse reflectance, on a powder, taken here to be of the form with space group P2_1/c (Friedrich et al., 2018).", "A measured optical gap includes the effect of vibrations, which usually narrow it, by as much as 1 eV in the widest gaps. The exciton's binding lowers it too, and only some calculations include that. It can lie above a calculated one where the gap is indirect or forbidden, or where it is read from a Tauc plot, which depends on the kind of transition that is assumed."], "ground_state": {"method": "r²SCAN+rVV10", "program": "dft", "energy_above_hull_meV_per_atom": 5, "magnetic_order": "none"}, "notes_on_the_results": {"notes": ["Every transition is moved up by 0.67 eV, which makes the least direct gap 2.80 eV, as in HSE06. The band gap in HSE06 is 2.73 eV, and without phonons nothing is absorbed between the two.", "The transition across r²SCAN+rVV10's least direct gap, at a point near k = (0.05, 0.02, 0.2), is weak: its Kane energy 2|p|²/m is 0.03 eV, as a mean over polarisations. The first transition at that point whose mean Kane energy is 1 eV or more lies 1.65 eV higher.", "The polarisations' onsets lie close together: their spread, from where one reaches 1 per μm to where all do, is 0.06 eV.", "Up to 10 eV, the mean ε₂, smoothed by 0.1 eV, has peaks of 2.1 at 3.7 eV, 4.5 at 4.8 eV, 7.6 at 6.0 eV and 10 at 7.0 eV.", "Sunlight (AM1.5G) offers 3.7 mA/cm² above the band gap of 2.73 eV, of which a film 500 nm thick on a mirror, with no reflection at its front, absorbs 2.0 by direct transitions. With only the radiative loss of a perfect absorber with that gap, a film's efficiency would be 4.4%."]}, "run_times": {"this_property": ["HSE06 single point with band energies (20 atoms, 18 k-points, bands at 8 k-points): 38 s on 32 vCPUs (AMD EPYC).", "r²SCAN+rVV10 single point with independent-particle optics (20 atoms, 40 k-points, 250 bands, k·p interpolation between the k-points): 59 s on 16 vCPUs (AMD EPYC).", "r²SCAN+rVV10 single point with independent-particle optics (20 atoms, 40 k-points, 1 k-point for the optics, 39 empty bands): 28 s on 16 vCPUs (AMD EPYC).", "Together these used 43 vCPU-minutes."]}}